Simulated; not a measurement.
{"material": "amorphous SiO₂/largely crystalline HfO₂ with an oxide layer of 50% Hg and 50% Yb", "family": "dipole layers between amorphous silica and largely crystalline hafnia", "design": {"dopant": "Yb", "codopant": "Hg", "share": 50}, "added_cations_1e14_per_cm2": {"Hg": 3.63, "Yb": 3.63}, "method": "Learned potentials made this structure. NEP89 quenched the two films, and PET-MAD relaxed them, and then, with every mass set to 25 u, melted the middle of the stack at 5000 K, held it at 3200 K for 4.5 ps, cooled it to 1400 K in 9 ps and then to 100 K, and relaxed it. r²SCAN in VASP at 420 eV (PAW, Γ point, dipole correction) then relaxed it for up to 12 steps, towards 0.12 eV/Å. Atoms tagged 0 stayed where the potentials put them, and those tagged 2 moved as one body. A threshold shift is the vacuum step of a blank, which is the same stack with a layer of HfO₂, less this stack's. The learned potential is poor for open 4f shells, so it melted Lu in place of Yb, and only the DFT relaxation tells the two apart. There Yb is trivalent, with its 4f electrons held in the core, so their levels are left out of the gap. Our DFT code has no PAW file of Eu, Gd or Yb with 4f in the core, so VASP calculated these cells. The undoped ones are our DFT code's.", "check_against_measurements": "This method missed its check: for six elements, differences between mean shifts were 0.32 V off, where 0.25 was allowed and predicting no change gives 0.44. That supports a large change's direction, and not its size. The other quantities are unchecked. No measured shift was compared for Hg. No measured shift was compared for Yb.", "limits": "There is no silicon channel, gate metal or fixed charge, and the layer was put at the interface by hand. The potentials have no explicit long-range electrostatics. PET-MAD's energies favour large dipoles more than r²SCAN's do, so it probably exaggerates differences between layers. The slab's free faces can set its gap. The melt's height is fixed by an assumed volume for each oxide, which the added thickness mostly repeats.", "note": "This is one small glass. Its step scatters from glass to glass by 0.6 to 1.2 V, depending on the layer, so only the mean of many is a prediction. A state's shares are of its weight inside VASP's PAW spheres, and another division would give other shares.", "zero_of_the_shifts": "The blank only adds HfO₂ to HfO₂, which should shift nothing, yet its vacuum step lies 0.26 ± 0.05 V from that of the stack with no layer, for an unknown cause. So the zero of these shifts is unsure by about that much, and those from the blank were mostly more negative than the measured ones.", "left_out_of_the_mean_because": "the gap was under 0.2 eV", "r2SCAN": {"vacuum_step_hafnia_less_silica_eV": -1.008, "slab_gap_eV": 0.038, "highest_filled_state_shares": {"O": 0.92, "Si": 0.0, "Hf": 0.06, "Hg": 0.01, "Yb": 0.0}, "lowest_empty_state_shares": {"O": 0.93, "Si": 0.0, "Hf": 0.03, "Hg": 0.01, "Yb": 0.03}, "threshold_shift_V": -0.682, "largest_force_left_eV_per_angstrom": 0.593, "dopants": {"Hg": {"effective_coordination_number": 2.75, "oxygen_bond_angstrom": 2.38, "share_of_its_oxygens_on_Si": 0.4, "share_of_its_oxygens_on_Hf": 0.6}, "Yb": {"effective_coordination_number": 5.31, "oxygen_bond_angstrom": 2.186, "share_of_its_oxygens_on_Si": 0.21, "share_of_its_oxygens_on_Hf": 0.79}}, "Si_O_Si_bridges": 45, "oxygens_on_one_Si": 6, "O_O_bonds": 0}, "structure_from_the_learned_potentials": {"cell_angstrom": [10.5, 10.5, 29.0], "elements": "O O O O O O O O O Si O O Si Si O Si Si Si O O O O O O O Si O O O O O Si O O O O O O O O O O Si Si Si O Si O O O Si O O O Si Si O O Si Si Si O Si O Si Si O O Si O Si Si O Hf O O O O O O O Hf Hf O O O Hf Hf O Hf O O O Hf Hf O Hf O O O Hf O O O O O O Hf O O O O Hf O O Hf O Hf Hf O O O O Hf O Hf O O O O O Hf O Hf Hf O Hf Hf O Hf O Hf O O O O O O Hg Yb Hg O O O Hg O Yb Yb Hg Yb O O", "tags": "100100010010101110101101110110001101111000110010000000101110111110110000222121121221112121122211111112121211212221111122122112111222221221222122111111111111111111", "positions_angstrom": [[1.363, 1.611, 10.394], [7.977, 2.748, 6.819], [0.426, 9.484, 7.401], [6.3, 7.722, 12.497], [2.584, 2.646, 5.692], [4.185, 0.449, 6.153], [9.515, 9.741, 5.215], [1.765, 5.803, 9.897], [2.039, 4.202, 7.718], [7.746, 1.691, 8.015], [0.683, 10.007, 11.697], [6.371, 1.012, 7.558], [2.585, 1.297, 9.39], [0.568, 9.525, 5.775], [2.946, 3.904, 12.064], [5.373, 5.188, 9.573], [0.905, 6.107, 11.234], [9.56, 9.828, 8.189], [7.038, 1.52, 12.018], [1.297, 8.131, 5.278], [8.49, 6.034, 10.151], [5.73, 0.039, 10.413], [8.597, 4.931, 5.578], [8.832, 9.161, 12.291], [7.636, 2.198, 9.533], [0.506, 1.113, 11.658], [0.085, 3.268, 6.19], [2.897, 3.892, 17.51], [5.919, 6.514, 10.248], [8.351, 9.051, 7.434], [9.152, 0.88, 8.019], [5.559, 10.349, 6.811], [3.516, 2.591, 9.649], [0.2, 7.537, 11.135], [2.138, 6.81, 7.453], [3.265, 10.382, 9.675], [9.598, 9.399, 9.716], [8.03, 3.827, 11.532], [0.91, 1.634, 13.173], [9.245, 4.48, 8.161], [2.243, 1.184, 7.844], [7.773, 6.522, 7.529], [8.785, 5.25, 11.576], [5.221, 7.278, 11.48], [9.147, 3.828, 6.653], [1.614, 5.299, 5.395], [3.988, 3.105, 11.111], [8.038, 7.598, 5.192], [1.598, 0.23, 5.442], [6.657, 4.666, 8.788], [1.607, 3.85, 6.2], [4.051, 5.562, 8.711], [10.165, 6.702, 6.558], [6.602, 9.758, 5.671], [8.068, 2.3, 11.083], [1.216, 6.734, 6.118], [5.482, 10.277, 13.147], [4.235, 6.245, 12.249], [4.677, 9.592, 9.62], [2.69, 1.112, 6.274], [3.112, 5.322, 12.901], [1.752, 6.162, 12.622], [9.982, 8.971, 11.239], [4.345, 8.355, 10.601], [5.637, 0.726, 11.911], [8.066, 5.465, 8.709], [5.174, 4.096, 10.752], [9.51, 1.632, 11.403], [8.619, 6.443, 6.156], [5.19, 9.317, 8.043], [2.451, 5.576, 8.466], [8.099, 9.102, 5.822], [5.561, 3.927, 21.991], [4.091, 7.427, 23.378], [2.796, 2.18, 23.753], [4.647, 10.212, 19.05], [5.238, 9.177, 23.804], [6.734, 5.842, 20.04], [3.337, 7.69, 19.044], [8.091, 3.928, 21.801], [7.835, 4.15, 18.213], [6.678, 5.677, 22.282], [1.427, 2.18, 22.278], [6.869, 0.72, 17.598], [6.649, 7.773, 15.247], [1.27, 7.997, 17.446], [1.428, 9.179, 22.276], [9.49, 5.115, 17.587], [10.489, 2.177, 23.805], [3.065, 0.454, 19.765], [8.564, 9.117, 18.227], [2.797, 9.182, 23.751], [2.795, 5.683, 23.752], [4.091, 0.427, 23.381], [7.31, 3.102, 16.245], [8.894, 4.235, 15.833], [6.123, 3.751, 19.381], [3.301, 4.975, 14.445], [4.568, 6.085, 17.036], [4.14, 2.317, 19.546], [1.411, 7.492, 19.41], [2.841, 7.429, 21.794], [9.233, 6.757, 16.37], [5.236, 5.676, 23.803], [1.524, 9.341, 20.161], [8.046, 5.68, 23.757], [6.833, 2.09, 20.157], [7.765, 0.412, 19.407], [0.311, 3.929, 21.992], [7.056, 9.182, 20.247], [0.312, 7.429, 21.991], [10.49, 9.179, 23.804], [9.342, 7.428, 23.384], [1.571, 2.153, 20.046], [2.387, 0.8, 17.895], [4.247, 4.355, 16.095], [0.308, 3.683, 17.962], [4.928, 6.668, 18.825], [4.09, 3.926, 23.382], [8.091, 0.428, 21.799], [4.131, 2.265, 15.511], [8.047, 2.18, 23.758], [8.093, 7.427, 21.799], [2.654, 3.845, 19.455], [1.652, 5.59, 20.097], [6.679, 2.179, 22.283], [9.782, 6.678, 19.09], [5.596, 3.198, 17.489], [4.434, 4.896, 19.607], [2.841, 0.429, 21.795], [5.563, 0.429, 21.991], [9.344, 0.427, 23.382], [0.312, 0.428, 21.987], [1.426, 5.68, 22.278], [6.792, 9.099, 16.732], [5.238, 2.178, 23.808], [6.679, 9.178, 22.281], [0.54, 1.699, 18.087], [5.565, 7.428, 21.99], [9.341, 3.928, 23.385], [8.047, 9.181, 23.756], [8.001, 7.513, 19.586], [2.839, 3.929, 21.797], [10.488, 5.679, 23.806], [0.073, 0.602, 16.481], [6.595, 7.563, 18.104], [4.888, 9.743, 16.33], [9.565, 1.056, 19.165], [3.115, 8.756, 16.736], [7.198, 9.174, 13.588], [1.847, 8.739, 14.022], [8.494, 5.988, 12.944], [4.396, 1.805, 11.968], [10.372, 4.894, 11.416], [2.671, 1.868, 14.232], [8.319, 9.588, 15.482], [7.756, 6.017, 14.869], [4.656, 1.17, 17.412], [9.593, 1.376, 14.538], [9.959, 8.934, 16.633], [7.617, 1.74, 14.906], [6.247, 4.474, 15.3]]}, "structure_after_r2SCAN": {"cell_angstrom": [10.5, 10.5, 29.0], "elements": "O O O O O O O O O Si O O Si Si O Si Si Si O O O O O O O Si O O O O O Si O O O O O O O O O O Si Si Si O Si O O O Si O O O Si Si O O Si Si Si O Si O Si Si O O Si O Si Si O Hf O O O O O O O Hf Hf O O O Hf Hf O Hf O O O Hf Hf O Hf O O O Hf O O O O O O Hf O O O O Hf O O Hf O Hf Hf O O O O Hf O Hf O O O O O Hf O Hf Hf O Hf Hf O Hf O Hf O O O O O O Hg Yb Hg O O O Hg O Yb Yb Hg Yb O O", "tags": "100100010010101110101101110110001101111000110010000000101110111110110000222121121221112121122211111112121211212221111122122112111222221221222122111111111111111111", "positions_angstrom": [[1.319, 1.571, 10.355], [7.977, 2.748, 6.819], [0.426, 9.484, 7.401], [6.279, 7.864, 12.534], [2.584, 2.646, 5.692], [4.185, 0.449, 6.153], [9.515, 9.741, 5.215], [1.769, 5.742, 9.916], [2.039, 4.202, 7.718], [7.746, 1.691, 8.015], [0.69, 10.025, 11.762], [6.371, 1.012, 7.558], [2.574, 1.314, 9.383], [0.568, 9.525, 5.775], [2.994, 3.937, 12.149], [5.379, 5.206, 9.571], [0.928, 6.11, 11.245], [9.56, 9.828, 8.189], [7.068, 1.458, 12.022], [1.297, 8.131, 5.278], [8.509, 6.012, 10.16], [5.738, 0.01, 10.424], [8.597, 4.931, 5.578], [8.883, 9.095, 12.315], [7.642, 2.201, 9.543], [0.522, 1.13, 11.667], [0.085, 3.268, 6.19], [3.027, 4.074, 17.622], [5.95, 6.513, 10.304], [8.351, 9.051, 7.434], [9.152, 0.88, 8.019], [5.559, 10.349, 6.811], [3.449, 2.64, 9.685], [0.254, 7.547, 11.078], [2.138, 6.81, 7.453], [3.291, 10.416, 9.69], [9.619, 9.434, 9.734], [8.03, 3.818, 11.559], [1.007, 1.705, 13.158], [9.245, 4.48, 8.161], [2.243, 1.184, 7.844], [7.773, 6.522, 7.529], [8.776, 5.247, 11.59], [5.225, 7.313, 11.493], [9.147, 3.828, 6.653], [1.614, 5.299, 5.395], [3.977, 3.146, 11.124], [8.038, 7.598, 5.192], [1.598, 0.23, 5.442], [6.657, 4.666, 8.788], [1.607, 3.85, 6.2], [4.051, 5.562, 8.711], [10.165, 6.702, 6.558], [6.602, 9.758, 5.671], [8.079, 2.293, 11.088], [1.216, 6.734, 6.118], [5.445, 10.326, 13.173], [4.288, 6.28, 12.305], [4.674, 9.591, 9.601], [2.69, 1.112, 6.274], [3.141, 5.375, 12.952], [1.793, 6.208, 12.623], [10.034, 8.972, 11.233], [4.34, 8.342, 10.581], [5.624, 0.736, 11.888], [8.066, 5.465, 8.709], [5.171, 4.116, 10.745], [9.523, 1.65, 11.449], [8.619, 6.443, 6.156], [5.19, 9.317, 8.043], [2.451, 5.576, 8.466], [8.099, 9.102, 5.822], [5.722, 4.102, 22.092], [4.252, 7.603, 23.479], [2.956, 2.356, 23.854], [4.718, 10.396, 19.165], [5.398, 9.352, 23.905], [6.839, 6.042, 20.103], [3.453, 7.816, 19.124], [8.251, 4.104, 21.902], [7.941, 4.336, 18.281], [6.838, 5.852, 22.383], [1.588, 2.355, 22.379], [6.96, 0.872, 17.741], [6.956, 8.036, 15.328], [1.362, 8.147, 17.583], [1.589, 9.354, 22.377], [9.623, 5.288, 17.658], [10.65, 2.352, 23.906], [3.111, 0.602, 19.887], [8.654, 9.307, 18.305], [2.957, 9.357, 23.852], [2.955, 5.858, 23.853], [4.252, 0.602, 23.482], [7.426, 3.275, 16.4], [8.991, 4.407, 15.937], [6.227, 3.912, 19.448], [3.339, 5.082, 14.519], [4.66, 6.242, 17.068], [4.247, 2.454, 19.609], [1.534, 7.64, 19.517], [3.002, 7.604, 21.895], [9.365, 6.913, 16.427], [5.397, 5.852, 23.905], [1.691, 9.493, 20.264], [8.206, 5.855, 23.858], [6.97, 2.274, 20.242], [7.918, 0.601, 19.534], [0.472, 4.105, 22.093], [7.228, 9.364, 20.35], [0.473, 7.605, 22.092], [10.65, 9.354, 23.905], [9.503, 7.604, 23.485], [1.706, 2.31, 20.119], [2.489, 0.924, 17.993], [4.334, 4.508, 16.152], [0.414, 3.836, 18.023], [5.026, 6.804, 18.854], [4.251, 4.102, 23.483], [8.252, 0.604, 21.9], [4.183, 2.425, 15.625], [8.208, 2.356, 23.86], [8.253, 7.603, 21.9], [2.795, 4.018, 19.563], [1.788, 5.747, 20.188], [6.839, 2.354, 22.385], [9.885, 6.881, 19.131], [5.7, 3.365, 17.575], [4.558, 5.053, 19.683], [3.002, 0.604, 21.896], [5.724, 0.604, 22.093], [9.504, 0.602, 23.483], [0.473, 0.604, 22.089], [1.587, 5.856, 22.379], [6.874, 9.389, 16.936], [5.398, 2.353, 23.909], [6.84, 9.354, 22.382], [0.682, 1.865, 18.151], [5.726, 7.603, 22.092], [9.502, 4.103, 23.486], [8.207, 9.356, 23.858], [8.092, 7.687, 19.666], [2.999, 4.104, 21.898], [10.649, 5.854, 23.907], [0.17, 0.699, 16.59], [6.644, 7.81, 18.211], [4.996, 9.918, 16.474], [9.713, 1.224, 19.215], [3.193, 8.922, 16.825], [7.249, 9.339, 13.569], [1.913, 8.818, 14.07], [8.433, 6.018, 12.948], [4.416, 1.829, 11.946], [10.373, 4.925, 11.526], [2.777, 1.936, 14.275], [8.373, 9.738, 15.549], [7.913, 6.102, 14.932], [4.703, 1.382, 17.544], [9.78, 1.585, 14.519], [10.074, 9.029, 16.759], [7.843, 1.854, 15.124], [6.368, 4.628, 15.425]]}, "run_times": ["melt and quench of 2 cells with the learned potential PET-MAD, 64 runs (162 atoms): 2,066 to 5,110 s each on 4 vCPUs (AMD EPYC, Intel Xeon).", "r²SCAN relaxation in VASP, 114 runs (162 atoms): 1,235 to 19,064 s each on 16 vCPUs (AMD EPYC, Intel Xeon).", "HSE06 single point in VASP, 3 runs (162 atoms): 1,603 to 1,974 s each on 16 vCPUs (AMD EPYC)."]}